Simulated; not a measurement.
{"formula": "Cu12Au3Ga", "space_group": "P4/mmm", "property": "orbital make-up of the electronic states", "method": {"name": "r²SCAN, with Löwdin's projections of the states", "program": "our DFT code", "known_error": "In our tests on 61 crystals, our DFT code and VASP agreed within 0.05 eV on a centre and 1 point on a share nine times in ten, but another choice of orbitals often changes a share by 10 to 60% of itself, and typically moves a centre by 0.1 eV, or by 0.3 for an early metal's d and 0.7 for a metal's p."}, "notes": ["Our DFT code projects the states on free atoms' orbitals, made orthogonal by Löwdin's method, and our own script averages over energy, so counts and shares are approximate.", "A shell's centre is the mean energy of the middle 80% of its filled states, over all its element's atoms, and its marks are the means around their 10% and 90% points. Its count includes its share of the bonds, so a formally empty shell has one too.", "Energies are from the Fermi level, and states are counted down to −12 eV, or −17 for Ga 4s and Ga 4p. A shell may have gaps between its marks, so its centre is a mean and needn't be a level. Weight in a distant band can pull a mark far out, and the centre too.", "Densities of states are of both spins, and are converged to about 5%, except beside narrow peaks and in dips. Those at the Fermi level are averaged over about 0.1 eV, so beside a steep edge they take in its tail.", "These states are calculated without spin–orbit coupling, which would split Au 5d."], "caution": "Some of these results are doubtful; see the notes after them.", "structure": {"cell": {"a": 3.72, "c": 14.823}, "sites": [["Cu", "1a", 0, 0, 0], ["Cu", "1b", 0, 0, 0.5], ["Cu", "2g", 0, 0, 0.2548], ["Cu", "4i", 0, 0.5, 0.1267], ["Cu", "4i", 0, 0.5, 0.3812], ["Au", "1c", 0.5, 0.5, 0], ["Au", "2h", 0.5, 0.5, 0.2526], ["Ga", "1d", 0.5, 0.5, 0.5]], "relaxed_in": "r²SCAN", "starting_structure": "a calculated one from the Alexandria database"}, "values": {"filled_shells": {"Cu 3d": {"electrons_per_atom": 9.8, "centre_eV": -2.92, "lower_mark_eV": -4.6, "upper_mark_eV": -1.8}, "Au 5d": {"electrons_per_atom": 9.7, "centre_eV": -5.24, "lower_mark_eV": -6.5, "upper_mark_eV": -2.4}, "Ga 4s": {"electrons_per_atom": 1.4, "centre_eV": -7.2, "lower_mark_eV": -10.0, "upper_mark_eV": -1.3}, "Ga 4p": {"electrons_per_atom": 2.8, "centre_eV": -4.17, "lower_mark_eV": -7.5, "upper_mark_eV": -0.7}}, "states_at_the_fermi_level_per_eV_per_atom": 0.29, "mean_states_per_eV_per_atom_in_ranges_from_the_fermi_level": {"−1.5 to 0 eV": 0.33, "−0.3 to 0 eV": 0.29, "0 to 0.3 eV": 0.29, "0 to 1.5 eV": 0.26}, "shares_at_the_fermi_level_percent": {"Cu 3d": 26, "Ga 4p": 9, "Au 5d": 6, "Ga 4s": 2, "the rest": 56}, "states_at_the_fermi_level_per_eV_per_atom_of_its_element": {"Cu 3d": 0.1, "Au 5d": 0.087, "Ga 4s": 0.12, "Ga 4p": 0.44}}, "ground_state": {"method": "r²SCAN", "program": "our DFT code", "energy_above_hull_meV_per_atom": 6, "magnetic_order": "none"}, "notes_on_the_results": {"notes": ["Within 1.5 eV of the Fermi level the density of states, per eV and atom and averaged over about 0.1 eV, is highest (0.60) at the lower end of that range. Within 1.5 eV of the Fermi level it is lowest (0.24) at the upper end of that range.", "The rest of the states lies in shells that aren't named, such as most elements' outer s, or in no orbital, as between the atoms. At the Fermi level it is so large that the named shells are a poor description. Most metals' empty p shells aren't projected on, so their neighbours' counts and shares take in part of that weight."]}, "run_times": {"this_property": ["Our DFT code, r²SCAN single point with density of states (16 atoms, 300 k-points, 1,620-point k-mesh for the density of states): 25 s on 16 vCPUs (AMD EPYC)."]}}